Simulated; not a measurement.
{"material": "A free film of tetragonal (P4₂/nmc) ZrO2 with (110) faces, 6 layers of cations thick, at its crystal's own lattice, with 4 × (H2O taken up) on each face of the cell", "series": ["A free film of tetragonal (P4₂/nmc) ZrO2 with (110) faces, 6 layers of cations thick, at its crystal's own lattice, with both faces ended alike. What changes is the ending.", "A free film of a compound in the phase tetragonal (P4₂/nmc) with (110) faces, 6 layers of cations thick, at its crystal's own lattice, with 4 × (H2O taken up) on each face of the cell. What changes is the compound.", "A free film of ZrO2 with faces that come from the fluorite cube's {100}, 6 layers of cations thick, at its crystal's own lattice, with 4 × (H2O taken up) on each face of the cell. What changes is the phase and its face.", "A free film of tetragonal (P4₂/nmc) ZrO2 with (110) faces, 6 layers of cations thick, at its crystal's own lattice, with n × (H2O taken up) on each face of the cell. What changes is the number n."], "method": "Plane-wave PAW DFT in VASP 6.6.1, with static nuclei and a 600 eV cutoff, on a neutral periodic film of Zr12O32H16 with 14 Å of vacuum and a dipole correction. It was cut from the crystal's r²SCAN+rVV10 structure (indexed on a cell of 3.595, 3.595 and 5.204 Å at 90.0°, 90.0° and 90.0°), with a face of 5.084 × 5.204 Å at 90.0°. Energies are on a 2×2 k-mesh that is shifted off Γ. Levels are on a 2×2 one with Γ, which can miss a band's edge, and so are HSE06's energies, as differences from r²SCAN+rVV10's. One-shot HSE06 is HSE06's energy and levels on r²SCAN+rVV10's orbitals, without self-consistency. There is no vibrational energy, substrate or electrode. The learned potential PET-MAD, with an electrostatic term of ours, relaxed 723 arrangements of a face on 1 cut of the crystal, with the inside held, and then 48 whole films. It also relaxed 1 start made from the forms that like films take at another thickness or strain, in a smaller cell or in a like compound. With steps from PET-MAD, r²SCAN+rVV10 relaxed 4 structures, and this is the lowest that keeps the phase. The others ended +0.03, +0.03 and +0.04 eV from it. No larger cell was searched, and no other phase unless this film or a like one fell into it. Every atom was free, with no symmetry. The other functionals' values are single points on that structure and on its crystal's. By our own marks, a film keeps its phase if at most a twentieth of its middle layers' bonds break, as few are new, and as vectors they lie within 0.3 Å of the crystal's on average, and keep 40% of the differences between their lengths. A bond that moves by over 1.2 Å counts as broken.", "known_errors": ["r²SCAN+rVV10's adsorption energies of water, with no vibrations, against 10 heats measured on oxides' powders: 39% off on average (our mark is 25%), and 10 are too large in size; the changes between them are 59% off (mark 50%), and 26 of 33 go the right way. This missed our marks.", "r²SCAN+rVV10's adsorption energies of water and ammonia, with no vibrations, against 6 from thermal desorption off single faces of TiO2 and MgO: 24% off on average (our mark is 25%), and 5 are too large in size; the changes between them are 40% off (mark 50%), and 6 of 6 go the right way. This met our marks.", "r²SCAN+rVV10's surface energies with water, against 7 measured on powders: 62% off on average (our mark is 25%), and 0 are too large in size; the changes between them are 92% off (mark 50%), and 13 of 17 go the right way. This missed our marks.", "The crystals' ionisation energies in HSE06, one-shot or self-consistent, against 9 from photoemission on oxides and GaN: 7% off on average (our mark is 10%), and 3 are too large in size; the changes between them are 71% off (mark 50%), and 24 of 27 go the right way. This missed our marks.", "A search with twice the effort, from another seed, found a lower form, by over 0.02 J/m², in 3 of 34 films with an ending or moved ions that keep their phase. The largest gain was 0.09 J/m², or 8% of their mean surface energy.", "The records give the forms so found, but a film with no such start may have missed as much.", "With hydrogen on the faces, the levels depend on which of several nearly tied arrangements is lowest. In 33 of our first 94 watered films with several forms, those within 0.1 eV of each other differed by over 0.5 eV in the vacuum's step, and by up to 1.9 eV, or 30% of an ionisation energy.", "In PBEsol, Quantum ESPRESSO's energies for each area differ from VASP's by 1.1% on average, in 82 of our bare films.", "On average over the 319 of our bare ZrO2 films that had both, one-shot HSE06 differs from self-consistent HSE06 by 0.2% in the energy for each area, +0.05 eV (+0.6%) in the ionisation energy and +0.12 eV (+2.4%) in the gap."], "doubts": ["Some of these results are doubtful; see the notes after them."], "thickness_at_the_crystal's_density_nm": 1.53, "r²SCAN+rVV10_phase": "Of the 48 bonds that its middle has as cut, it has broken 0, and it has made 0 new. As vectors they lie 0.02 Å from the crystal's, and have 98% of the differences between their lengths. The coordination there is 6.8. So it keeps its phase.", "energies": {"about": "The film's energy over that of its crystal and the gases, for the area of its two faces, so it's their mean. The cell takes up 8 H2O, as free molecules at 0 K.", "surface_energy_J_per_m2": {"r²SCAN+rVV10": -1.145, "r²SCAN": -1.042, "PBEsol": -1.156, "LDA": -1.844, "one-shot HSE06": -0.755, "HSE06": -0.769}, "the_compound's_usual_phase": "monoclinic (P2₁/c)", "the_film's_energy_over_that_phase's_crystal_and_the_gases_meV_per_cation": {"r²SCAN+rVV10": -254.2, "r²SCAN": -206.9, "PBEsol": -239.5, "LDA": -452.7, "one-shot HSE06": -111.2, "HSE06": -116.4}, "its_own_crystal's_part_of_that_meV_per_cation": {"r²SCAN+rVV10": 60.9, "r²SCAN": 79.8, "PBEsol": 78.7, "LDA": 54.7, "one-shot HSE06": 96.6, "HSE06": 95.3}, "coverage": "15.12 × (H2O taken up) per nm²", "energy_of_the_change_from_the_bare_film_eV": {"for": "each (H2O taken up)", "r²SCAN+rVV10": -1.355, "r²SCAN": -1.204, "PBEsol": -1.23, "LDA": -1.65, "one-shot HSE06": -1.048, "HSE06": -1.054, "methods_agree_on_the_sign": "yes"}}, "r²SCAN+rVV10_stress": {"about": "The film's stress beyond its crystal's, as the mean of its two faces. It's positive where a face would shrink, and x is along the cell's first axis.", "surface_stress_N_per_m": {"xx": -0.54, "yy": 0.52, "xy": 0.01}}, "levels_eV": {"the_top's_vacuum_over_the_bottom's": {"r²SCAN+rVV10": 0.0, "r²SCAN": 0.0, "PBEsol": 0.0, "LDA": 0.0, "HSE06": 0.0}, "about_the_edges": "Against the vacuum beside each face. The film's own edges are its last filled and first empty levels, wherever in the film they lie. The crystal's edges are those of the bulk, placed by the mean potential at the middle layers' cations, so they leave out surface states and confinement.", "the_film's_own_edges": {"r²SCAN+rVV10": {"top": {"ionisation_energy": 6.55, "electron_affinity": 1.94}, "bottom": {"ionisation_energy": 6.55, "electron_affinity": 1.94}, "gap": 4.61}, "one-shot HSE06": {"top": {"ionisation_energy": 7.34, "electron_affinity": 1.45}, "bottom": {"ionisation_energy": 7.33, "electron_affinity": 1.44}, "gap": 5.89}, "HSE06": {"top": {"ionisation_energy": 7.35, "electron_affinity": 1.57}, "bottom": {"ionisation_energy": 7.34, "electron_affinity": 1.56}, "gap": 5.78}}, "the_crystal's_edges": {"r²SCAN+rVV10": {"top": {"ionisation_energy": 6.71, "electron_affinity": 2.13}, "bottom": {"ionisation_energy": 6.71, "electron_affinity": 2.13}, "gap": 4.58}, "one-shot HSE06": {"top": {"ionisation_energy": 7.43, "electron_affinity": 1.64}, "bottom": {"ionisation_energy": 7.43, "electron_affinity": 1.63}, "gap": 5.79}, "HSE06": {"top": {"ionisation_energy": 7.46, "electron_affinity": 1.76}, "bottom": {"ionisation_energy": 7.46, "electron_affinity": 1.76}, "gap": 5.7}}, "change_in_the_crystal's_ionisation_energy_from_the_bare_film_as_the_faces'_mean": {"r²SCAN+rVV10": -1.38, "one-shot HSE06": -1.39, "HSE06": -1.38, "methods_agree_on_the_sign": "yes"}}, "r²SCAN+rVV10_structure": {"about": "Coordinations are Hoppe's effective ones, with their weighted bond lengths. An anion's charge is Bader's, with its hydrogens'. A face's anions are those down to 1.2 Å under its outer layer of cations.", "space_group_within_0.05_A": "P2_1", "its_cut_leaves_two_like_faces": true, "the_crystal": {"coordination": 6.7, "bond_A": 2.156, "bader_charge_e": 2.69, "anions": ["8 O on 4 cations at 2.23 Å, -1.34 e"]}, "layers_of_cations_from_the_top": {"coordination": [7.7, 6.3, 6.8, 6.8, 6.3, 7.7], "bond_A": [2.203, 2.137, 2.162, 2.162, 2.137, 2.203], "bader_charge_e": [2.72, 2.68, 2.69, 2.69, 2.68, 2.72]}, "spacings_between_them_A": [2.542, 2.537, 2.545, 2.537, 2.543], "their_changes_from_the_crystal's_percent": [0.0, -0.2, 0.1, -0.2, 0.0], "each_face's_anions_and_any_foreign_ones_inside": {"top": ["4 OH on 2 cations at 2.22 Å, -0.69 e", "2 OH2 on 0 cations, -0.00 e"], "bottom": ["4 OH on 2 cations at 2.22 Å, -0.69 e", "2 OH2 on 0 cations, -0.00 e"]}, "cell_A": [[5.084, 0.0, 0.0], [0.0, 5.204, 0.0], [0.0, 0.0, 34.7]], "fractional_positions": {"H": "0.3960 0.8090 0.7983; 0.0845 0.8178 0.7977; 0.7584 0.4897 0.7866; 0.7307 0.7336 0.7620; 0.2896 0.1698 0.7443; 0.2154 0.7349 0.7427; 0.9565 0.4602 0.7196; 0.5433 0.9659 0.7189; 0.0444 0.0321 0.2812; 0.4576 0.5379 0.2804; 0.7173 0.2627 0.2573; 0.7912 0.8284 0.2557; 0.2327 0.2633 0.2380; 0.2608 0.5064 0.2133; 0.5872 0.1775 0.2023; 0.8987 0.1863 0.2017", "O": "0.7458 0.6738 0.7893; 0.2440 0.9007 0.7882; 0.3151 0.1721 0.7167; 0.6810 0.8306 0.7165; 0.1799 0.6741 0.7165; 0.8147 0.3306 0.7158; 0.2298 0.2954 0.6482; 0.2637 0.7951 0.6472; 0.7655 0.7022 0.6470; 0.7289 0.2020 0.6465; 0.2507 0.1990 0.5735; 0.2457 0.6982 0.5731; 0.7455 0.7974 0.5730; 0.7525 0.2980 0.5729; 0.2485 0.2997 0.5002; 0.2489 0.8003 0.5001; 0.7488 0.1989 0.4999; 0.7485 0.6993 0.4998; 0.2529 0.7010 0.4271; 0.2459 0.2017 0.4270; 0.7463 0.3007 0.4268; 0.7511 0.8001 0.4265; 0.2299 0.7966 0.3535; 0.2664 0.2963 0.3530; 0.7647 0.2033 0.3528; 0.7308 0.7030 0.3518; 0.3160 0.6674 0.2843; 0.1821 0.1675 0.2835; 0.6811 0.3239 0.2835; 0.8163 0.8259 0.2833; 0.7467 0.0946 0.2118; 0.2483 0.3222 0.2107", "Zr": "0.5021 0.5003 0.6834; 0.9946 0.0020 0.6827; 0.9996 0.4974 0.6100; 0.4972 0.9959 0.6096; 0.9981 0.9996 0.5367; 0.5001 0.4992 0.5366; 0.0003 0.5000 0.4634; 0.4983 0.9994 0.4633; 0.9980 0.0028 0.3904; 0.5002 0.5015 0.3901; 0.4958 0.9961 0.3173; 0.0031 0.4979 0.3167"}}, "notes_on_the_results": {"doubts": ["The bare film that its change counts from is only metastable, 0.54 J/m² over one that has left the phase, in r²SCAN+rVV10.", "Some of its molecules are on no cation, and can turn at little cost, so its levels and the vacuum's step are those of just one of many nearly tied arrangements."]}, "run_times": ["a crystal's r²SCAN+rVV10 relaxation in VASP, with steps from PET-MAD, 2 runs (12 atoms): 274 to 305 s each on 16 vCPUs (AMD EPYC).", "a search of the faces with the learned potential PET-MAD, 5 runs (36 to 60 atoms): 191 to 546 s each on 16 vCPUs (AMD EPYC, Intel Xeon).", "a film's r²SCAN+rVV10 relaxation in VASP, with steps from PET-MAD, 7 runs (36 to 60 atoms): 524 to 1,263 s each on 16 vCPUs (AMD EPYC, Intel Xeon).", "relaxations with the learned potential PET-MAD, 6 runs (36 to 60 atoms): 33 to 82 s each on 8 vCPUs (AMD EPYC, Intel Xeon).", "a film's single points in VASP, in r²SCAN+rVV10, r²SCAN, PBEsol and the LDA, with Bader's charges by critic2, 2 runs (36 to 60 atoms): 605 to 1,050 s each on 16 vCPUs (AMD EPYC).", "a film's one-shot HSE06 single point in VASP, after one in r²SCAN+rVV10, 2 runs (36 to 60 atoms): 319 to 799 s each on 16 vCPUs (AMD EPYC).", "a film's HSE06 single point in VASP, after one in r²SCAN+rVV10, 2 runs (36 to 60 atoms): 2,732 to 3,000 s each on 32 vCPUs (AMD EPYC).", "a crystal's single points in VASP, in r²SCAN+rVV10, r²SCAN, PBEsol and the LDA, with Bader's charges by critic2 (12 atoms): 221 s on 8 vCPUs (AMD EPYC).", "a crystal's one-shot HSE06 single point in VASP, after one in r²SCAN+rVV10, 3 runs (12 atoms): 158 to 197 s each on 8 vCPUs (AMD EPYC).", "a crystal's HSE06 single point in VASP, after one in r²SCAN+rVV10 (12 atoms): 736 s on 16 vCPUs (AMD EPYC).", "a crystal's single points in VASP, in r²SCAN+rVV10, r²SCAN, PBEsol and the LDA, with Bader's charges by critic2, 2 runs (12 atoms): 155 to 179 s each on 16 vCPUs (AMD EPYC).", "a crystal's HSE06 single point in VASP, after one in r²SCAN+rVV10, 2 runs (12 atoms): 952 to 1,148 s each on 32 vCPUs (AMD EPYC).", "a molecule's r²SCAN+rVV10 relaxation in VASP, and its single points in the other functionals (3 atoms): 457 s on 16 vCPUs (AMD EPYC)."]}